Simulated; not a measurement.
{"formula": "In2AlSb3", "space_group": "I-4m2", "property": "point defect", "of": {"defect": "Sb on In's site"}, "method": {"name": "r²SCAN+rVV10 supercell at one k-point, searched from several starting structures in PBEsol, corrected for its size, and set against HSE06's band edges", "program": "VASP 6.6.1, with our DFT code for the band edges and the permittivity, and pydefect 0.10.1 for the correction", "known_error": "This sort of defect wasn't checked systematically, but donors' levels deeper than 0.1 eV were 0.4 eV from measured ones on average, and anion vacancies' 0.6 eV; formation energies were 0.5 eV off for Schottky and Frenkel pairs, nearly all in halides, and a like calculation of neutral oxygen vacancies was 0.8 eV off."}, "notes": ["Charges from +2 to −4 were calculated, in a supercell of 54 atoms whose images lie 13.6 Å apart. There, at one mean-value k-point, away from Γ, VASP relaxed 26 defect structures with PBEsol, and then, with r²SCAN+rVV10, the best at each charge that the defect held. A relaxation stops, often at its first step in the second functional, once it is predicted to gain under 4 meV more in the first or 8 meV in the second, and that gain is counted. One that runs out of steps may have up to 50 meV left. The size correction (after Kumagai and Oba) uses a static permittivity of 14.4 to 14.7 by axis.", "Only the nearest neighbours are listed, so longer bonds may be left out.", "The remaining notes are on the crystal's structure and ground state.", "Without spin–orbit coupling, a narrow gap in r²SCAN+rVV10 of a compound of Sb, Te, Hg or Tl can be too wide as well as too narrow.", "With spin–orbit coupling a gap in r²SCAN+rVV10 is usually too narrow, so it needn't be nearer the real one than the gap without."], "caution": "Some of these results are doubtful; see the notes after them.", "structure": {"cell": {"a": 4.519, "c": 19.214}, "sites": [["In", "4e", 0, 0, 0.3365], ["Al", "2a", 0, 0, 0], ["Sb", "2c", 0, 0.5, 0.25], ["Sb", "4f", 0, 0.5, 0.5762]], "relaxed_in": "r²SCAN+rVV10", "starting_structure": "a calculated one, made by putting other elements into a structure from the Materials Project or the Crystallography Open Database and relaxing it with the learned potential PET-OMat"}, "values": {"host_band_gap_eV": 0.94, "stable_charges": [2, 1, 0], "transition_levels": [{"charges": "+2/+1", "above_valence_band_eV": 0.16, "below_conduction_band_eV": 0.78}, {"charges": "+1/0", "above_valence_band_eV": 0.54, "below_conduction_band_eV": 0.4}], "formation_energy_with_fermi_level_at_valence_band_top_eV": {"+2": 0.65, "+1": 0.81, "0": 1.34, "-1": 2.48, "-2": 3.77}, "formation_energy_with_fermi_level_in_mid_gap_eV": 1.27, "growth_for_these_energies": {"favours_the_defect": "most", "chemical_potentials_from_elements_at_0_K_eV": {"Sb": 0.0, "In": -0.4}, "in_equilibrium_with": ["the phases into which the crystal would decompose, in its place", "elemental Sb", "solid InAlSb₂ from Alexandria"]}, "opposite_growth": {"chemical_potentials_from_elements_at_0_K_eV": {"Sb": -0.4, "In": 0.0}, "in_equilibrium_with": ["the phases into which the crystal would decompose, in its place", "elemental In", "solid InAlSb₂ from Alexandria"], "adds_to_formation_energy_eV": 0.8}, "unpaired_electrons": {"+2": 0, "+1": 1, "0": 0}, "capture_of_a_carrier": {"charge_before": 0, "captures": "hole", "zero_phonon_line_eV": 0.54, "relaxation_energy_eV": 0.16, "mean_phonon_energy_meV": 18, "huang_rhys_factor": null, "classical_barrier_to_nonradiative_capture_eV": 0.22, "emission_peak_if_radiative_eV": 0.38, "emission_width_at_300_K_eV": 0.22}}, "ground_state": {"method": "r²SCAN+rVV10", "program": "our DFT code", "energy_above_hull_meV_per_atom": 8, "magnetic_order": "none"}, "notes_on_the_results": {"notes": ["Aligned by the mean electrostatic potential, HSE06's valence-band top lies 0.15 eV below r²SCAN+rVV10's, and its conduction-band bottom 0.10 eV above r²SCAN+rVV10's, whose gap is 0.69 eV with the supercell's settings. These values leave out spin–orbit coupling, which narrows the ground state's gap by 0.21 eV. Unless it is said below, a deep level stays put while those edges move, so its depth changes by that edge's shift.", "No negative state was found to be stable in the gap (though the crossing (0/−1) lies only 0.20 eV inside the conduction band).", "At a charge of +2, it has 4 Sb at 2.85 to 2.88 Å, where In had 4 Sb at 2.81 Å. At a charge of +1, with one unpaired electron and 80% of the atoms' spin on five Sb, it has 4 Sb at 2.88 to 2.92 Å, where In had 4 Sb at 2.81 Å. At a charge of 0, it has 4 Sb at 2.88 to 2.95 Å, where In had 4 Sb at 2.81 Å, and lies 0.3 Å off the site.", "At a charge of −2 it or the atoms near it can rearrange, but the best such structure that was found misses being stable by 0.55 eV where it comes nearest: it has 1 Al at 2.85 Å and 4 Sb at 2.95 to 3.41 Å, where In had 4 Sb at 2.81 Å, and lies 1.4 Å off the site, and one Sb atom has moved 1.1 Å away from the defect's site.", "These energies put the crystal 8 meV per atom above its competing phases of other formulas, which is within the functional's error, so it is taken as level with them, which narrows the chemical potentials' range or fixes them.", "At a charge of 0 the defect can capture a hole from the valence-band top, which frees 0.54 eV. The atoms then move, by 6.8 amu^½ Å in mass-weighted distance, and give 0.16 eV to phonons, so the emission peaks at 0.38 eV. Of that relaxation, 0.03 eV is the correction for the cell's size, mostly for the ions' polarisation beyond it. The motion and its forces are only those within the cell. By the forces that set off that motion, the phonons' mean energy is 18 meV, and so the Huang–Rhys factor is 8.8. That makes the band 0.13 eV wide at half its height in the cold, and 0.22 eV at 300 K. The two states' parabolas cross 0.22 eV up, which is the classical barrier to capture without light. Any error in HSE06's gap passes into these energies. Stiff modes rule the phonons' mean energy, and far softer ones the atoms' motion, so that Huang–Rhys factor can't be trusted. In our tests in GaN, this method's emission peaks were 0.15 to 0.9 eV too low.", "At a charge of −4 at least one starting structure didn't settle, or rearranged the whole cell, and is left out. That near the valence-band top, and at so high a charge, (+2/+1) may not lie in the gap at all, given the error of the correction for the cell's size.", "These further numbers aren't settled. At a charge of +1 the search for a trapped electron found one that is bound by 0.84 eV, but only 20% of it lies on its leading atom.", "With the Fermi level at the valence-band top, the formation energy is 5.22 eV at a charge of −3 and 6.75 eV at −4. By these runs those charges are never stable, and in a larger cell the defect may not keep them."]}, "run_times": {"this_property": ["Our DFT code, r²SCAN single point, 2 runs (6 atoms): 7 s (75 k-points) and 12 s (243 k-points) on 4 vCPUs (AMD EPYC).", "Our DFT code, r²SCAN single point with band energies, 3 runs (6 atoms, 147 k-points): from 7 s (bands at 4 k-points) to 18 s (bands at 65 k-points) on 4 vCPUs (AMD EPYC), summing to 33 s.", "Our DFT code, HSE06 single point (6 atoms, 72 k-points): 26 s on 16 vCPUs (AMD EPYC).", "Our DFT code, r²SCAN DFPT Γ-point phonons, permittivity and Born charges with their ground state (6 atoms, 243 k-points, further k-points of its own for the field's response): 49 s on 16 vCPUs (AMD EPYC).", "pydefect, finite-size charge corrections, 37 runs: 2 to 3 s each on 4 vCPUs, summing to 79 s.", "Its runs, timed or not, include those on the perfect crystal, and any on an element, but not those behind its hull of competing phases."]}}